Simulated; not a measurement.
{"formula": "Zr2Zn", "space_group": "I4/mmm", "property": "plasma frequency and Fermi velocity", "method": {"name": "r²SCAN", "program": "The DFT code and BoltzTraP2 26.3.1", "known_error": "In our tests on 28 metals, its plasma frequencies missed the measured ones by 13% in the median and were mostly too high, most of all in the magnets Fe and FeSn, at 1.7 and 2.6 times the measured."}, "notes": ["BoltzTraP2 interpolated the bands from 741 irreducible k-points. The sums over the Fermi surface are at 300 K, without spin–orbit coupling. The plasma frequency is Drude's, unscreened. All electrons are taken to have one mean free path λ, which isn't calculated. Correlations that make electrons heavier are left out."], "values": {"plasma_frequency_eV": 4.05, "rms_fermi_velocity_1e5_m_per_s": 3.71, "resistivity_times_mean_free_path_1e-16_ohm_m2": 12.0, "lowest_plasma_frequency_eV": 3.33, "highest_plasma_frequency_eV": 4.37, "resistivity_times_mean_free_path_along_best_axis_1e-16_ohm_m2": 10.5, "resistivity_times_mean_free_path_along_worst_axis_1e-16_ohm_m2": 16.7}, "structure": {"cell": {"a": 3.289, "c": 11.32}, "sites": [["Zr", "4e", 0, 0, 0.3439], ["Zn", "2a", 0, 0, 0]], "relaxed_in": "r²SCAN", "starting_structure": "a calculated one from the Materials Project"}, "ground_state": {"method": "r²SCAN", "program": "dft", "energy_above_hull_meV_per_atom": 18, "magnetic_order": "none"}, "notes_on_the_results": {"notes": ["The plasma frequency is 4.37 eV in the ab plane and 3.33 along c, with a root mean square of 4.05.", "The resistivity times λ is 10.5 × 10⁻¹⁶ Ω m² in the ab plane and 16.7 along c, with a harmonic mean of 12.0."]}, "run_times": {"this_property": ["r²SCAN single point with band energies, 5 runs (3 atoms, 800 k-points): from 4 s (bands at 320 k-points) to 7 s (bands at 741 k-points) on 4 vCPUs, summing to 28 s.", "BoltzTraP2, band interpolation and Boltzmann transport, 3 runs (3 atoms, 3 bands): from 5 s (117 irreducible k-points) to 9 s (741 irreducible k-points) on 4 vCPUs (AMD EPYC), summing to 20 s.", "Together these used 3.2 vCPU-minutes."]}}